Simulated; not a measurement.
{"formula": "Zn2CrWO6", "space_group": "P2_1/c", "property": "refractive index and optical absorption", "method": {"name": "r²SCAN+U by independent particles, moved to HSE06's gap, without excitons, local fields, phonons or spin–orbit coupling", "program": "dft", "known_error": "We have no test on magnets, and in our tests on 54 other crystals with direct gaps over 1.2 eV, it missed the refractive index measured below the gap by 3% on average."}, "notes": ["In a magnet one shift for all transitions is crude, and those within an ion's own shell, which colour many such crystals, are missing. If p, d or f levels of W form a band edge, spin–orbit coupling mixes them, which can brighten a weak or forbidden transition, though not one that parity forbids, and can shrink the spread between polarisations.", "Spin–orbit coupling, which is left out, may change the gap and this spectrum.", "The onsets share the error of HSE06's gap. In our tests on 44 magnetic insulators of 3d metals, HSE06 missed the measured gap, mostly an edge of absorption, by 0.7 eV on average, and was usually too wide.", "Coordinates of k are in the reciprocal axes of the conventional cell.", "The remaining notes are on the crystal's structure and ground state.", "The gap in r²SCAN+U may be too narrow, but a U on Mo or W can also open a gap in a crystal that is really a metal.", "The magnetic orders were compared without spin–orbit coupling, which is strong on W, and can change which is lowest.", "r²SCAN+U can choose the wrong magnetic order, or give one to a crystal that really has none."], "caution": "Some of these results are doubtful; see the notes after them.", "structure": {"cell": {"a": 5.16, "b": 5.197, "c": 9.121, "beta": 123.89}, "sites": [["Zn", "4e", 0.2408, 0.0281, 0.7513], ["Cr", "2a", 0, 0, 0], ["W", "2d", 0.5, 0, 0.5], ["O", "4e", 0.1366, 0.0867, 0.2509], ["O", "4e", 0.239, 0.6724, 0.0611], ["O", "4e", 0.3937, 0.1761, 0.0667]], "relaxed_in": "r²SCAN+U (U = 1 eV on Cr and 3 eV on W)", "starting_structure": "a calculated one from the Alexandria database"}, "values": {"refractive_index_at_long_wavelengths": 2.48, "electronic_permittivity": 6.13, "refractive_index_at_589_nm": 2.64, "refractive_index_at_589_nm_by_polarisation": {"nearly perpendicular to the ab plane": 2.42, "at 8° from a": 2.73, "along b": 2.75}, "birefringence_at_long_wavelengths": 0.156, "birefringence_at_589_nm": 0.327, "abbe_number": null, "onset_of_direct_absorption_at_1_per_μm_eV": 1.57, "onset_above_band_gap_eV": 0.4, "onset_of_direct_absorption_at_10_per_μm_eV": 2.71, "direct_absorption_at_589_nm_per_μm": 5.9, "efficiency_of_an_ideal_solar_cell_0.5_μm_thick_by_direct_absorption_percent": 22.6}, "ground_state": {"method": "r²SCAN+U", "program": "dft", "energy_above_hull_meV_per_atom": 102, "magnetic_order": "ferromagnetic"}, "notes_on_the_results": {"notes": ["Every transition is moved down by 0.02 eV, which makes the least direct gap 1.36 eV, as in HSE06. The band gap in HSE06 is 1.18 eV, and without phonons nothing is absorbed between the two.", "The transition across r²SCAN+U's least direct gap, at a point near k = (0.34, 0, −0.17), is weak: its Kane energy 2|p|²/m is 0.07 eV, as a mean over polarisations. The first transition at that point whose mean Kane energy is 1 eV or more lies 2.78 eV higher.", "Some polarisation reaches 1 per μm at 1.38 eV, and at 1.65 eV all of them do, a spread of 0.27 eV. The first polarisation lies perpendicular to the ab plane and the last along a, 89° apart.", "Up to 8 eV, the mean ε₂, smoothed by 0.1 eV, has peaks of 1.2 at 2.1 eV, 4.5 at 3.1 eV and 5.8 at 4.6 eV.", "Light of 589 nm lies above the direct gap, so the index there is the real part of a complex one, which we haven't tested and which can change fast with the wavelength. The mean index rises by 0.1744 from 656 to 486 nm, for an Abbe number of 9.3, which doesn't count, since the crystal absorbs at or near those wavelengths.", "Sunlight (AM1.5G) offers 41.2 mA/cm² above the band gap of 1.18 eV, of which a film 500 nm thick on a mirror, with no reflection at its front, absorbs 28.1 by direct transitions. With only the radiative loss of a perfect absorber with that gap, a film's efficiency would be 22.6%.", "HSE06 can hold up moments and open a false gap in a compound of a 4d or 5d metal that is really a metal, as many ruthenates and molybdates are.", "The remaining notes are on the crystal's structure and ground state.", "Another structure of this formula, one from the Materials Project in space group P1, lies 10 meV per atom below the crystal.", "The lowest calculated mixture of competing phases rests on the fitted energy of W, with which that metal's compounds are usually off by 0.1 eV for each of its atoms, and seldom by over 0.3. Alloys and other metal-rich compounds of W are left out in r²SCAN+U, and one of them might lower the mixture.", "The gap depends on the magnetic order: on the k-points of the final runs in r²SCAN+U, an order with opposed spins at +3.2 meV per Cr or W atom has a gap about 0.3 eV wider than the given order's."]}, "run_times": {"this_property": ["HSE06 single point with band energies, 2 runs (20 atoms, 36 k-points, bands at 9 k-points, spin-polarised): 62 to 64 s each on 16 vCPUs (AMD EPYC).", "PBEsol+U single point, 2 runs (20 atoms, 18 k-points, spin-polarised): 8 to 9 s each on 4 vCPUs (AMD EPYC).", "PBEsol+U search for the lowest filling of the orbitals (20 atoms, 18 k-points, spin-polarised, light settings): 2.1 min on 4 vCPUs (AMD EPYC).", "r²SCAN+U single point with independent-particle optics (20 atoms, 200 k-points, 100-point k-mesh for the optics, 162 bands, k·p interpolation between the k-points, spin-polarised): 51 s on 16 vCPUs (AMD EPYC).", "r²SCAN+U single point with independent-particle optics (20 atoms, 200 k-points, 1 k-point for the optics, 45 empty bands, spin-polarised): 49 s on 16 vCPUs (AMD EPYC).", "Together these used 70 vCPU-minutes."]}}